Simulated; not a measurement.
{"fragment": "Al(CH3)2", "formula": "AlC2H6", "covered_by": "Al*, 13 in the cell, or 14.3 a nm²", "face": "CoAl(110)", "about": "Part of a network of reactions for the thermal atomic layer deposition of CoAl on itself. The slab was cut from the crystal at rev-vdW-DF2's lattice (a = 2.839 Å), and is 6.2 Å thick, with its lowest 50% of atoms held and Al and Co outermost. It's the face that NiAl and RhAl have lowest in rev-vdW-DF2, and its surface energy is 5% above that of CoAl's own lowest, (210), at the middle of the film's range of chemical potentials. In rev-vdW-DF2's tests of this slab with Cl, CO and an adatom, a finer k-mesh than the energies' moved an energy of adsorption by up to 0.02 eV (0.8%), a wider cell (where the site was the same) by 0.006 eV (0.3%), and more held layers by 0.04 eV (1.9%), where the percentages are of those energies' mean size. The clean slab has no moment in rev-vdW-DF2, but r²SCAN+rVV10 has a magnetic state that is 41 meV an atom lower, which isn't used.", "method": "Plane-wave PAW DFT in our DFT code. rev-vdW-DF2 made the structures and vibrations, from starts that learned potentials proposed, and r²SCAN+rVV10, optB88-vdW and RPBE are single points on those structures. optB88-vdW is close kin to rev-vdW-DF2, so their agreement shows little. RPBE has no dispersion, so it binds large fragments too weakly, to the slab and to each other. A star marks what is adsorbed. Energies are electronic, with no zero-point energy unless they say so. PET-MAD ran with D3 dispersion. The slab is Al32Co32, with its lowest 32 atoms held, in a cell of 0.91 nm² by 25 Å, with a dipole correction. Its k-mesh is 2×2 shifted for structures and 3×3 shifted for energies, which are extrapolated from a Gaussian smearing of 0.2 eV. Each energy had a search for lower electronic states. rev-vdW-DF2's also tested for a magnet, and the other methods have spin only where it found one. In a bond or a structure the slab's atoms are marked (s) and the layer's (l), and z is from the slab's highest atom under the layer alone. Atoms count as bonded within 1.22 times the sum of their covalent radii plus 0.1 Å, and hollows of different stacking aren't told apart. Wavenumbers are with the slab held still, so by the reduced mass the stretch of a bond to one of its atoms is too low, by up to about half where that atom is much the lighter. The layer is held still too, so the stretch of a heavy atom's bond to one of its light atoms can be several times too low. The layer serves as the surface. Its atoms stay near their places in the lowest arrangement found in which all touch the slab, and none of the slab's moves by over about 1.8 Å. Each energy is taken against that layer alone. Whatever the equation names is added to the whole layer. Whether such a layer would form, or last at a process's temperature, isn't tested here.", "the_layer_alone_in_rev-vdW-DF2": {"copies_by_their_bonds": {"Al to 2 Al and 2 Co": 8, "Al to 2 Al": 3, "no bond to the slab": 2}, "contacts_of_bonding_length_between_copies": {"Al–Al": 30}}, "known_errors": ["Against 9 binding energies of H, O and small molecules on Ru, Rh and Ir, derived from measurements, the mean absolute error was 0.33 eV (29% of the mean size) in rev-vdW-DF2, 0.49 (43%) in r²SCAN+rVV10, 0.33 (29%) in optB88-vdW and 0.29 (25%) in RPBE. In rev-vdW-DF2, all of them were too strong. RPBE's error is mostly that of NH₃ and two alkanes, which it binds too weakly or not at all. In rev-vdW-DF2, 7 differences between them of over 0.2 eV (0.61 on average) were 25% off, and 100% had the right sign. So rev-vdW-DF2 missed our pass mark (0.2 eV and 25%, with differences under 50% off and 85% right in sign). Trends between faces are barely tested. No measured case had a halogen, a precursor or a large ligand, or was on Mo or a compound.", "In all 26 whole reactions that were checked against tabulated enthalpies (of metal halides, carbonyls and RuO₄), all four methods put the way from the gaseous precursor to the film too far uphill, by a mean 1.6 to 1.9 eV a molecule (47% to 57% of the mean size). Their spread doesn't show this error, and how it's shared among the steps is unknown.", "That check is of clean faces. Among spectators only two values were checked, water's binding among O on Ru and CO's barrier to burning among O on Rh (with 0.44 of a layer, against the measured 0.5), and the mean absolute error was 0.18 eV (20% of the mean size) in rev-vdW-DF2, 0.33 (37%) in r²SCAN+rVV10, 0.18 (21%) in optB88-vdW and 0.27 (30%) in RPBE. These are too few for a pass.", "A lower arrangement may exist. A fragment that is no step's reactant has seldom had such a start.", "Of 161 random states and tops on covered faces, a search twice as long from another seed found one lower by over 0.1 eV for 29 (18%), by 1.12 eV at most, and only a higher one for 25. It found one for 1 of the 2 that had none.", "In 14 random cases with no spin in the narrower cells, VASP's r²SCAN+rVV10 gave the saddles' heights over their two ends within 0.008 eV of this program's on average (1.0% of their mean size), and 0.04 eV at worst."], "search": "The learned potential PET-MAD relaxed 112 starts, and then 64 changes to the lowest. Another learned potential relaxed the lowest again, with more starts. DFT relaxed 5 of the proposed structures.", "reaction": "Al(solid) + 2 CH4(g) → Al(CH3)2* + H2(g)", "its_energy_eV": {"covered": {"rev-vdW-DF2": 0.63, "r²SCAN+rVV10": 0.74, "optB88-vdW": 0.45, "RPBE": 1.2, "range": "0.75 eV, 99% of their mean size (0.29 eV without RPBE)", "signs": "agree"}, "clean": {"rev-vdW-DF2": -0.07, "r²SCAN+rVV10": -0.03, "optB88-vdW": -0.21, "RPBE": 0.56}}, "rise_from_the_clean_face_eV": {"rev-vdW-DF2": 0.7, "r²SCAN+rVV10": 0.78, "optB88-vdW": 0.66, "RPBE": 0.64, "range": "0.14 eV, 20% of their mean size (0.12 eV without RPBE)", "signs": "agree"}, "in_rev-vdW-DF2": {"bonded": "Al to 2 Al", "bonded_on_the_clean_face": "Al to 2 Al and 2 Co", "bonds_to_the_slab_Å": {"Al1–Al(l)": [2.75, 2.75]}, "own_bonds_Å": {"Al1–C2": 1.98, "C2–H3": 1.1, "C2–H4": 1.1, "C2–H5": 1.1, "Al1–C6": 1.98, "C6–H7": 1.1, "C6–H8": 1.1, "C6–H9": 1.1}, "bader_charge_e": 0.12, "bader_charges_e": {"Al1": 1.64, "C2": -0.72, "H3": -0.01, "H4": -0.02, "H5": -0.01, "C6": -0.72, "H7": -0.01, "H8": -0.01, "H9": -0.01}, "work_function_eV": {"the_layer_alone": 4.09, "with_it": 4.26}, "wavenumbers_cm-1": "36 66 73 114 124 137 141 160 211 550 571 576 619 650 714 1159 1164 1388 1390 1397 1400 2910 2911 2969 2977 3002 3005", "structure_Å": "Al1 0.00 0.00 4.38; C2 1.36 -0.97 5.45; H3 1.88 -0.26 6.11; H4 2.12 -1.50 4.86; H5 0.86 -1.70 6.11; C6 -1.37 0.98 5.41; H7 -2.11 1.50 4.78; H8 -0.89 1.72 6.07; H9 -1.92 0.28 6.07; Al(l) -0.83 -1.03 1.97; Al(l) 0.69 1.12 1.97"}, "doubts": ["Some of these results are doubtful; see the notes after them."], "notes_on_the_results": {"doubts": ["In rev-vdW-DF2 2 of 5 starts of Al(CH3)2* didn't stay as they were. The lowest of those became Al(CH3)* + CH3*, 0.93 eV below the given state, which may be short-lived.", "In rev-vdW-DF2 3 of 5 starts of Al(CH3)2* on the clean face didn't stay as they were. The lowest of those became Al(CH3)* + CH3*, 0.47 eV below the given state, which may be short-lived."]}, "run_times": ["a search for a fragment's layers with the learned potential PET-MAD (84 atoms): 1,540 s on 16 vCPUs (AMD EPYC).", "anneals by molecular dynamics, and relaxations with a learned potential, and not DFT (77 atoms): 107 s on one shared H100.", "relaxations with a learned potential, and not DFT, 2 runs (77 to 86 atoms): 1 to 24 s each on one shared H100.", "rev-vdW-DF2 relaxation of a slab in our DFT code, 9 runs (77 to 86 atoms): 40 to 323 s each on 16 vCPUs (AMD EPYC, Intel Xeon).", "rev-vdW-DF2 single point on a slab in our DFT code, with a search for lower electronic states, 4 runs (77 to 86 atoms): 25 to 481 s each on 16 vCPUs (AMD EPYC).", "a search for a fragment's poses with the learned potential PET-MAD (86 atoms): 722 s on 16 vCPUs (AMD EPYC).", "r²SCAN+rVV10 single point on a slab in our DFT code, with a search for lower electronic states, 2 runs (77 to 86 atoms): 85 to 115 s each on 16 vCPUs (AMD EPYC).", "optB88-vdW single point on a slab in our DFT code, with a search for lower electronic states, 2 runs (77 to 86 atoms): 29 to 61 s each on 16 vCPUs (AMD EPYC, Intel Xeon).", "RPBE single point on a slab in our DFT code, with a search for lower electronic states, 2 runs (77 to 86 atoms): 29 to 45 s each on 16 vCPUs (AMD EPYC, Intel Xeon).", "rev-vdW-DF2 force constants of an adsorbate by finite differences in our DFT code, 2 runs (86 atoms): 245 to 322 s each on 16 vCPUs (AMD EPYC)."]}